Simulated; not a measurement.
{"subject": "A step of wet etching: the Si–O bond of SiF₃–OAs(OH)₂, attacked in water by water, helped by H₃PO₄, with 3 further water molecules", "context": "The cluster is a free molecule that stands for one site of arsenic-doped oxide, with no lattice to hold it. The etchant is met in hot phosphoric acid. Clusters and etchants are crossed systematically, so this needn't be a workable etch, and one step's rate isn't a film's etch rate.", "cluster_smiles": "O[As](O)[O:2][Si:1](F)(F)F", "etchant_smiles": "[OH2:3].OP(O)(O)=O", "numbered_atoms": "1 is the centre, 2 leaves it, and 3 or an atom like it attacks. Protons on N, O, S and halogens are free to move, so the names are of the starting forms.", "total_charge": 0, "method": {"search": "A learned potential (OrbMol-v2), with a correction for the solvent that we fitted to DFT, searched at random for the complexes, intermediates and saddles, with protons passing directly or by way of the other molecules. It kept only paths on which the named etchant breaks the named bond, though a water may bind the centre too, and which leave the cluster's other bonds whole. So an attack by another of the molecules, on another bond or on a capping group may be faster. Most of that search ran on a quicker network that we taught to copy the potential, which then refined the lowest. All structures are closed shells, so no path by way of radicals, or of the solid's own electrons and holes, was searched.", "structures_and_vibrations": "B3LYP-D4 in PySCF, in a C-PCM continuum of water with SMD's radii (but at least 2 Å for metals), then converged the lowest candidates, followed each saddle downhill to both its ends by relaxations in short steps, and gave the vibrations, by differences of its forces. Its basis is def2-SVP on H to F, and def2-TZVP on heavier atoms without the main groups' f functions, with diffuse functions on N, chalcogens and halogens. Every structure, vibration and energy here is from DFT or beyond. ", "energies": "Final energies are single points by PySCF, in the def2-TZVPD basis with density fitting, in SMD's continuum of water at 25 °C, with SMD18's radii for Br and I and at least 2 Å for each metal. Elements past Kr have def2's scalar-relativistic core potentials, and there is no other relativity, no spin–orbit coupling and no counterpoise correction. The second continuum is C-PCM, with 1.2 times the van der Waals radii (1.32 Å for H, and at least 2.4 Å for metals) and no surface tensions. The values in a vacuum are on the same structures. There most ions with two or more negative charges don't bind their last electrons, which only the basis holds in. CCSD(T) is a composite estimate of its basis limit in a vacuum, with ωB97M-V's solvation energy added: Hartree–Fock in quadruple zeta, MP2's correlation extrapolated from triple and quadruple zeta (both by PySCF), and Psi4's DLPNO-CCSD(T) less its local MP2 in triple zeta, with its normal cut-offs, but for a tight one on pairs and looser ones on triples. The bases are jun-cc-pV(n+d)Z for H, B to F and Al to Cl, cc-pwCVnZ for the d block, and aug-cc-pwCVnZ less its highest diffuse shell for the heavier p block, with core potentials from Cu on. The d block's outer cores and the heavier p block's d shells are correlated, and other cores are frozen. On 14 small reactions of ours, the local approximation was 0.014 eV (0.6% of their mean size) from canonical CCSD(T) on average, and at most 0.04 eV (3%), and bound every complex a little too weakly.", "charges_and_bond_orders": "Charges, Wiberg's bond orders (both in intrinsic atomic orbitals) and frontier levels are ωB97M-V's in SMD. Atoms are numbered by their lines in that point's own structure, and angles are in degrees.", "free_energies": "A free energy adds to each method's energy the zero-point and thermal terms of a rigid rotor and harmonic oscillator, with Grimme's free-rotor entropy for soft modes, at 1 mol/L. Each state is the lowest arrangement that was found for it, with no symmetry number or entropy of conformers, so values are for one bond. Changes of conformer and of hydrogen bonds, the moves of protons away from an intermediate's centre or within the reactants' and products' complexes, and a metal's uptake of water are all taken to be fast.", "barriers_and_rates": "The barrier is the largest rise in free energy along the path, from the separate reactants, their complex, or any intermediate that is reached before that rise's top. B3LYP-D4, with estimated thermal terms, judges which minima off the path are so reached. But where such a minimum seemed deep enough to raise the barrier, and its way in lay within about 30 kJ/mol of that top, ωB97M-V at 25 °C settles it for all methods. Every method's barrier is along the path that is lowest by ωB97M-V, which needn't be its own lowest. Rates are Eyring's, with no tunnelling or recrossing. The continuum is that of pure water at 25 °C at every temperature, which is a rough stand-in for a hot or concentrated bath, and its own entropy is counted in the energy. Bringing molecules together costs a gas's entropy here, so a barrier from the separate reactants probably grows too fast with temperature, by roughly 15 kJ/mol in 100 K, and these rates give no reliable activation energy."}, "known_errors": "These calculations missed their check against measurements, in every method. On 31 measured rates of molecules in water, ωB97M-V's barriers are 13 kJ/mol (17%) off on average, which is over a hundredfold in rate. It orders 49 of 53 clearly different pairs of molecules' rates rightly, but its differences are about as far off as the measured ones are large. Against 19 etch rates of Si, Ge and their compounds, each taken as one site's barrier, it's 27 kJ/mol (30%) off, and orders only 16 of 21 clear pairs rightly, so it doesn't predict selectivities. Its 22 activation energies are 30 kJ/mol (51%) too low on average. No molecule tested an oxidation, fluoride's attack on Si, or any bond of Si or Ge but Si–O, and nothing tested HfO₂, ZrO₂, a low-k film or any III–V compound but AlN. For Si–O bonds, ωB97M-V's barriers are 13 kJ/mol (19%) too high on average for four methylsiloxanes with H₃O⁺ and OH⁻, but 30 (30%) too low against six etch rates of silica. Water's own path also runs in such a bath, so a barrier above water's doesn't mean that this etchant slows the step. In our own tests, three new searches in place of the one, with an earlier and less thorough way of following them up, moved 102 barriers by 4 kJ/mol (6%) on average, 13 of them by over 10, and by at most 26. Converging and vibrating the structures again in a triple-zeta basis on every atom moved 21 smaller cases' barriers by 1.2 kJ/mol (1.4%) on average, and by at most 4. The forces leave out the grid's response. Adding it, on a finer grid, moved 34 structures' free energies by 0.3 kJ/mol on average (0.4% of a typical barrier), and by at most 3.", "separate_reactants": {"about": "The zero of every level is the cluster alone at 1 mol/L, and the etchant together with its waters at 1 mol/L, each in the continuum.", "cluster": {"centre": "Si5", "centre's_charge": 2.1, "centre's_neighbours": [{"atoms": "Si5–O4", "group": "O(As), which leaves", "length_ang": 1.585, "bond_order": 0.85, "charge": -0.98, "hydrogen_bonds_accepted": 0}, {"atoms": "Si5–F6", "group": "F", "length_ang": 1.59, "bond_order": 0.65, "charge": -0.57, "hydrogen_bonds_accepted": 0, "angle_from_the_leaving_atom": 114}, {"atoms": "Si5–F7", "group": "F", "length_ang": 1.59, "bond_order": 0.65, "charge": -0.57, "hydrogen_bonds_accepted": 0, "angle_from_the_leaving_atom": 110}, {"atoms": "Si5–F8", "group": "F", "length_ang": 1.59, "bond_order": 0.65, "charge": -0.57, "hydrogen_bonds_accepted": 0, "angle_from_the_leaving_atom": 114}], "highest_filled_eV": -10.45, "lowest_empty_eV": 0.777}, "etchant_with_its_waters": {"molecules": "H₃PO₄ + 4 H₂O", "highest_filled_eV": -11.133}}, "mechanism": "associative: the centre takes a new group, and the bond breaks afterwards", "lowest_path_found": [{"point": "the reactants' complex", "molecules": "AsSiH₂O₃F₃ + H₃PO₄ + 4 H₂O", "free_energy_at_25_C_kJ_per_mol": {"ωB97M-V": 18.3, "PBE0-D3(BJ)": 12.0, "r²SCAN-D4": 10.8, "LC-ωPBE-D3(BJ)": 15.2, "ωB97M-V in C-PCM": 23.9}, "energy_without_thermal_terms_by_ωB97M-V_kJ_per_mol": -38.8, "centre": "Si5", "centre's_charge": 2.1, "centre's_neighbours": [{"atoms": "Si5–O4", "group": "O(As), which leaves", "length_ang": 1.574, "bond_order": 0.87, "charge": -0.97, "hydrogen_bonds_accepted": 0}, {"atoms": "Si5–F6", "group": "F", "length_ang": 1.591, "bond_order": 0.65, "charge": -0.57, "hydrogen_bonds_accepted": 0, "angle_from_the_leaving_atom": 111}, {"atoms": "Si5–F7", "group": "F", "length_ang": 1.589, "bond_order": 0.65, "charge": -0.57, "hydrogen_bonds_accepted": 0, "angle_from_the_leaving_atom": 114}, {"atoms": "Si5–F8", "group": "F", "length_ang": 1.59, "bond_order": 0.64, "charge": -0.56, "hydrogen_bonds_accepted": 0, "angle_from_the_leaving_atom": 113}]}, {"point": "saddle 1", "what": "Between the two ends of its descents, Si5–O15 forms.", "unstable_mode_per_cm": "139i", "that_mode_mostly_changes": ["Si5–O15"], "free_energy_at_25_C_kJ_per_mol": {"ωB97M-V": 27.6, "PBE0-D3(BJ)": 24.3, "r²SCAN-D4": 21.3, "LC-ωPBE-D3(BJ)": 26.1, "ωB97M-V in C-PCM": 25.8}, "energy_without_thermal_terms_by_ωB97M-V_kJ_per_mol": -37.2, "centre": "Si5", "centre's_charge": 2.05, "centre's_neighbours": [{"atoms": "Si5–O4", "group": "O(As), which leaves", "length_ang": 1.599, "bond_order": 0.79, "charge": -0.96, "hydrogen_bonds_accepted": 0}, {"atoms": "Si5–F6", "group": "F", "length_ang": 1.598, "bond_order": 0.64, "charge": -0.57, "hydrogen_bonds_accepted": 0, "angle_from_the_leaving_atom": 118}, {"atoms": "Si5–F7", "group": "F", "length_ang": 1.601, "bond_order": 0.64, "charge": -0.58, "hydrogen_bonds_accepted": 0, "angle_from_the_leaving_atom": 121}, {"atoms": "Si5–F8", "group": "F", "length_ang": 1.628, "bond_order": 0.6, "charge": -0.6, "hydrogen_bonds_accepted": 0, "angle_from_the_leaving_atom": 103}, {"atoms": "Si5–O15", "group": "OH₂", "length_ang": 2.288, "bond_order": 0.21, "charge": -0.71, "hydrogen_bonds_accepted": 1, "angle_from_the_leaving_atom": 81}], "other_imaginary_modes_counted_as_real_per_cm": ["24i"]}, {"point": "intermediate 1", "what": "an adduct", "molecules": "AsSiH₄O₄F₃ + H₃PO₄ + 3 H₂O", "free_energy_at_25_C_kJ_per_mol": {"ωB97M-V": 17.8, "PBE0-D3(BJ)": 12.9, "r²SCAN-D4": 9.9, "LC-ωPBE-D3(BJ)": 12.5, "ωB97M-V in C-PCM": 15.0}, "energy_without_thermal_terms_by_ωB97M-V_kJ_per_mol": -54.3, "centre": "Si5", "centre's_charge": 2.01, "centre's_neighbours": [{"atoms": "Si5–O4", "group": "O(As), which leaves", "length_ang": 1.643, "bond_order": 0.73, "charge": -0.97, "hydrogen_bonds_accepted": 0}, {"atoms": "Si5–F6", "group": "F", "length_ang": 1.627, "bond_order": 0.6, "charge": -0.6, "hydrogen_bonds_accepted": 0, "angle_from_the_leaving_atom": 120}, {"atoms": "Si5–F7", "group": "F", "length_ang": 1.681, "bond_order": 0.54, "charge": -0.63, "hydrogen_bonds_accepted": 0, "angle_from_the_leaving_atom": 95}, {"atoms": "Si5–F8", "group": "F", "length_ang": 1.628, "bond_order": 0.6, "charge": -0.6, "hydrogen_bonds_accepted": 0, "angle_from_the_leaving_atom": 119}, {"atoms": "Si5–O15", "group": "OH₂", "length_ang": 1.84, "bond_order": 0.44, "charge": -0.73, "hydrogen_bonds_accepted": 0, "angle_from_the_leaving_atom": 90}]}, {"point": "saddle 2", "what": "Between the two ends of its descents, H25 moves from O15 to O16.", "unstable_mode_per_cm": "488i", "that_mode_mostly_changes": ["O15–H25", "O16–H25"], "free_energy_at_25_C_kJ_per_mol": {"ωB97M-V": 40.0, "PBE0-D3(BJ)": 29.0, "r²SCAN-D4": 18.9, "LC-ωPBE-D3(BJ)": 29.7, "ωB97M-V in C-PCM": 49.3}, "energy_without_thermal_terms_by_ωB97M-V_kJ_per_mol": -23.4, "centre": "Si5", "centre's_charge": 2.0, "centre's_neighbours": [{"atoms": "Si5–O4", "group": "O(As), which leaves", "length_ang": 1.671, "bond_order": 0.68, "charge": -0.93, "hydrogen_bonds_accepted": 1}, {"atoms": "Si5–F6", "group": "F", "length_ang": 1.635, "bond_order": 0.6, "charge": -0.6, "hydrogen_bonds_accepted": 0, "angle_from_the_leaving_atom": 120}, {"atoms": "Si5–F7", "group": "F", "length_ang": 1.703, "bond_order": 0.5, "charge": -0.64, "hydrogen_bonds_accepted": 0, "angle_from_the_leaving_atom": 92}, {"atoms": "Si5–F8", "group": "F", "length_ang": 1.685, "bond_order": 0.52, "charge": -0.64, "hydrogen_bonds_accepted": 0, "angle_from_the_leaving_atom": 91}, {"atoms": "Si5–O15", "group": "OH", "length_ang": 1.695, "bond_order": 0.62, "charge": -0.8, "hydrogen_bonds_accepted": 1, "angle_from_the_leaving_atom": 120}], "other_changing_bonds": [{"atoms": "O15–H25", "length_ang": 1.235, "bond_order": 0.39}, {"atoms": "O16–H25", "length_ang": 1.181, "bond_order": 0.44}]}, {"point": "intermediate 2", "what": "an adduct", "molecules": "AsSiH₃O₄F₃⁻ + H₃PO₄ + H₃O⁺ + 2 H₂O", "free_energy_at_25_C_kJ_per_mol": {"ωB97M-V": 13.8, "PBE0-D3(BJ)": 7.9, "r²SCAN-D4": 2.8, "LC-ωPBE-D3(BJ)": 5.4, "ωB97M-V in C-PCM": 16.0}, "energy_without_thermal_terms_by_ωB97M-V_kJ_per_mol": -55.9, "centre": "Si5", "centre's_charge": 1.99, "centre's_neighbours": [{"atoms": "Si5–O4", "group": "O(As), which leaves", "length_ang": 1.671, "bond_order": 0.68, "charge": -0.94, "hydrogen_bonds_accepted": 1}, {"atoms": "Si5–F6", "group": "F", "length_ang": 1.696, "bond_order": 0.51, "charge": -0.65, "hydrogen_bonds_accepted": 0, "angle_from_the_leaving_atom": 90}, {"atoms": "Si5–F7", "group": "F", "length_ang": 1.639, "bond_order": 0.6, "charge": -0.6, "hydrogen_bonds_accepted": 0, "angle_from_the_leaving_atom": 119}, {"atoms": "Si5–F8", "group": "F", "length_ang": 1.704, "bond_order": 0.49, "charge": -0.64, "hydrogen_bonds_accepted": 0, "angle_from_the_leaving_atom": 92}, {"atoms": "Si5–O15", "group": "OH", "length_ang": 1.686, "bond_order": 0.65, "charge": -0.85, "hydrogen_bonds_accepted": 1, "angle_from_the_leaving_atom": 122}]}, {"point": "saddle 3", "what": "Between the two ends of its descents, H29 moves from O10 to O4.", "unstable_mode_per_cm": "637i", "that_mode_mostly_changes": ["O4–H29", "O10–H29"], "free_energy_at_25_C_kJ_per_mol": {"ωB97M-V": 34.8, "PBE0-D3(BJ)": 26.0, "r²SCAN-D4": 20.1, "LC-ωPBE-D3(BJ)": 27.7, "ωB97M-V in C-PCM": 43.5}, "energy_without_thermal_terms_by_ωB97M-V_kJ_per_mol": -30.5, "centre": "Si5", "centre's_charge": 2.02, "centre's_neighbours": [{"atoms": "Si5–O4", "group": "O(As), which leaves", "length_ang": 1.778, "bond_order": 0.51, "charge": -0.85, "hydrogen_bonds_accepted": 1}, {"atoms": "Si5–F6", "group": "F", "length_ang": 1.638, "bond_order": 0.59, "charge": -0.59, "hydrogen_bonds_accepted": 0, "angle_from_the_leaving_atom": 89}, {"atoms": "Si5–F7", "group": "F", "length_ang": 1.632, "bond_order": 0.6, "charge": -0.6, "hydrogen_bonds_accepted": 0, "angle_from_the_leaving_atom": 89}, {"atoms": "Si5–F8", "group": "F", "length_ang": 1.688, "bond_order": 0.54, "charge": -0.64, "hydrogen_bonds_accepted": 0, "angle_from_the_leaving_atom": 178}, {"atoms": "Si5–O17", "group": "OH", "length_ang": 1.674, "bond_order": 0.68, "charge": -0.87, "hydrogen_bonds_accepted": 1, "angle_from_the_leaving_atom": 90}], "other_changing_bonds": [{"atoms": "O4–H29", "length_ang": 1.207, "bond_order": 0.41}, {"atoms": "O10–H29", "length_ang": 1.2, "bond_order": 0.41}]}, {"point": "intermediate 3", "what": "an adduct", "molecules": "AsSiH₄O₄F₃ + H₃PO₄ + 3 H₂O", "free_energy_at_25_C_kJ_per_mol": {"ωB97M-V": 26.1, "PBE0-D3(BJ)": 22.5, "r²SCAN-D4": 19.5, "LC-ωPBE-D3(BJ)": 21.4, "ωB97M-V in C-PCM": 30.0}, "energy_without_thermal_terms_by_ωB97M-V_kJ_per_mol": -41.1, "centre": "Si5", "centre's_charge": 2.03, "centre's_neighbours": [{"atoms": "Si5–O4", "group": "OH(As), which leaves", "length_ang": 1.812, "bond_order": 0.47, "charge": -0.79, "hydrogen_bonds_accepted": 0}, {"atoms": "Si5–F6", "group": "F", "length_ang": 1.673, "bond_order": 0.55, "charge": -0.63, "hydrogen_bonds_accepted": 0, "angle_from_the_leaving_atom": 178}, {"atoms": "Si5–F7", "group": "F", "length_ang": 1.63, "bond_order": 0.59, "charge": -0.59, "hydrogen_bonds_accepted": 0, "angle_from_the_leaving_atom": 87}, {"atoms": "Si5–F8", "group": "F", "length_ang": 1.626, "bond_order": 0.6, "charge": -0.59, "hydrogen_bonds_accepted": 0, "angle_from_the_leaving_atom": 89}, {"atoms": "Si5–O15", "group": "OH", "length_ang": 1.665, "bond_order": 0.69, "charge": -0.86, "hydrogen_bonds_accepted": 1, "angle_from_the_leaving_atom": 89}]}, {"point": "saddle 4", "what": "Between the two ends of its descents, Si5–O4 breaks.", "unstable_mode_per_cm": "48i", "that_mode_mostly_changes": ["O4–Si5"], "free_energy_at_25_C_kJ_per_mol": {"ωB97M-V": 30.3, "PBE0-D3(BJ)": 27.0, "r²SCAN-D4": 23.2, "LC-ωPBE-D3(BJ)": 29.1, "ωB97M-V in C-PCM": 29.1}, "energy_without_thermal_terms_by_ωB97M-V_kJ_per_mol": -35.0, "note": "By ωB97M-V, with the thermal terms, it lies under a neighbouring minimum, and so is no barrier from that side.", "centre": "Si5", "centre's_charge": 2.07, "centre's_neighbours": [{"atoms": "Si5–O4", "group": "OH(As), which leaves", "length_ang": 2.41, "bond_order": 0.17, "charge": -0.8, "hydrogen_bonds_accepted": 0}, {"atoms": "Si5–F6", "group": "F", "length_ang": 1.595, "bond_order": 0.64, "charge": -0.57, "hydrogen_bonds_accepted": 0, "angle_from_the_leaving_atom": 79}, {"atoms": "Si5–F7", "group": "F", "length_ang": 1.598, "bond_order": 0.63, "charge": -0.57, "hydrogen_bonds_accepted": 0, "angle_from_the_leaving_atom": 78}, {"atoms": "Si5–F8", "group": "F", "length_ang": 1.616, "bond_order": 0.61, "charge": -0.6, "hydrogen_bonds_accepted": 0, "angle_from_the_leaving_atom": 176}, {"atoms": "Si5–O17", "group": "OH", "length_ang": 1.603, "bond_order": 0.82, "charge": -0.91, "hydrogen_bonds_accepted": 1, "angle_from_the_leaving_atom": 83}]}, {"point": "the products' complex", "molecules": "SiH₂O₂F₃⁻ + H₃PO₄ + AsH₄O₃⁺ + 2 H₂O", "free_energy_at_25_C_kJ_per_mol": {"ωB97M-V": 32.8, "PBE0-D3(BJ)": 27.9, "r²SCAN-D4": 23.1, "LC-ωPBE-D3(BJ)": 29.6, "ωB97M-V in C-PCM": 42.6}, "energy_without_thermal_terms_by_ωB97M-V_kJ_per_mol": -40.7, "centre": "Si5", "centre's_charge": 2.0, "centre's_neighbours": [{"atoms": "Si5–O4", "group": "OH(As), which leaves", "length_ang": 3.61, "bond_order": 0, "charge": -0.79, "hydrogen_bonds_accepted": 1}, {"atoms": "Si5–F6", "group": "F", "length_ang": 1.687, "bond_order": 0.51, "charge": -0.64, "hydrogen_bonds_accepted": 0}, {"atoms": "Si5–F7", "group": "F", "length_ang": 1.634, "bond_order": 0.6, "charge": -0.6, "hydrogen_bonds_accepted": 0}, {"atoms": "Si5–F8", "group": "F", "length_ang": 1.725, "bond_order": 0.48, "charge": -0.62, "hydrogen_bonds_accepted": 1}, {"atoms": "Si5–O15", "group": "OH", "length_ang": 1.678, "bond_order": 0.67, "charge": -0.86, "hydrogen_bonds_accepted": 1}, {"atoms": "Si5–O17", "group": "OH", "length_ang": 1.675, "bond_order": 0.68, "charge": -0.89, "hydrogen_bonds_accepted": 1}]}], "barrier": {"at_25_C_kJ_per_mol": {"ωB97M-V": 40.0, "PBE0-D3(BJ)": 29.0, "r²SCAN-D4": 23.2, "LC-ωPBE-D3(BJ)": 29.7, "ωB97M-V in C-PCM": 49.3}, "range_over_the_methods_kJ_per_mol": 26.1, "that_range_as_percent_of_ωB97M-V's_barrier": 65, "by_ωB97M-V_it_runs": "from the separate reactants to saddle 2", "its_parts_by_ωB97M-V_kJ_per_mol": {"energy_in_a_vacuum": -5.4, "the_continuum": -18.0, "zero_point_energy": -0.3, "thermal_enthalpy": -5.6, "minus_T_times_entropy": 69.3}, "the_same_rise_by_the_structures'_B3LYP-D4_kJ_per_mol": 21.3}, "rates": [{"celsius": 25, "barrier_by_ωB97M-V_kJ_per_mol": 40.0, "log10_of_the_rate_per_second_with_1_mol_per_L_of_etchant": {"ωB97M-V": 5.8, "PBE0-D3(BJ)": 7.7, "r²SCAN-D4": 8.7, "LC-ωPBE-D3(BJ)": 7.6, "ωB97M-V in C-PCM": 4.2}, "log10_of_the_dilute_rate_constant_from_the_separate_reactants_by_ωB97M-V_L_per_mol_s": 5.8}, {"celsius": 80, "barrier_by_ωB97M-V_kJ_per_mol": 52.9, "log10_of_the_rate_per_second_with_1_mol_per_L_of_etchant": {"ωB97M-V": 5.0, "PBE0-D3(BJ)": 6.7, "r²SCAN-D4": 7.6, "LC-ωPBE-D3(BJ)": 6.6, "ωB97M-V in C-PCM": 3.7}}, {"celsius": 160, "barrier_by_ωB97M-V_kJ_per_mol": 71.9, "log10_of_the_rate_per_second_with_1_mol_per_L_of_etchant": {"ωB97M-V": 4.3, "PBE0-D3(BJ)": 5.6, "r²SCAN-D4": 6.5, "LC-ωPBE-D3(BJ)": 5.5, "ωB97M-V in C-PCM": 3.2}}], "other_minima": [{"point": "intermediate 4", "what": "an adduct", "molecules": "AsSiH₇O₅F₃⁺ + H₂PO₄⁻ + 2 H₂O", "free_energy_at_25_C_kJ_per_mol": {"ωB97M-V": 36.5, "PBE0-D3(BJ)": 35.0, "r²SCAN-D4": 26.1, "LC-ωPBE-D3(BJ)": 31.2, "ωB97M-V in C-PCM": 49.4}, "energy_without_thermal_terms_by_ωB97M-V_kJ_per_mol": -45.1, "centre": "Si5", "centre's_charge": 1.96, "centre's_neighbours": [{"atoms": "Si5–O4", "group": "OH(As), which leaves", "length_ang": 1.824, "bond_order": 0.46, "charge": -0.79, "hydrogen_bonds_accepted": 0}, {"atoms": "Si5–F6", "group": "F", "length_ang": 1.663, "bond_order": 0.54, "charge": -0.63, "hydrogen_bonds_accepted": 0, "angle_from_the_leaving_atom": 92}, {"atoms": "Si5–F7", "group": "F", "length_ang": 1.666, "bond_order": 0.54, "charge": -0.63, "hydrogen_bonds_accepted": 0, "angle_from_the_leaving_atom": 172}, {"atoms": "Si5–F8", "group": "F", "length_ang": 1.667, "bond_order": 0.54, "charge": -0.63, "hydrogen_bonds_accepted": 0, "angle_from_the_leaving_atom": 90}, {"atoms": "Si5–O15", "group": "OH₂", "length_ang": 1.854, "bond_order": 0.43, "charge": -0.71, "hydrogen_bonds_accepted": 0, "angle_from_the_leaving_atom": 85}, {"atoms": "Si5–O17", "group": "OH₂", "length_ang": 1.84, "bond_order": 0.45, "charge": -0.72, "hydrogen_bonds_accepted": 0, "angle_from_the_leaving_atom": 89}]}, {"point": "intermediate 5", "what": "an adduct", "molecules": "AsSiH₆O₅F₃ + H₂PO₄⁻ + H₃O⁺ + H₂O", "free_energy_at_25_C_kJ_per_mol": {"ωB97M-V": 35.5, "PBE0-D3(BJ)": 32.2, "r²SCAN-D4": 21.1, "LC-ωPBE-D3(BJ)": 26.4, "ωB97M-V in C-PCM": 42.4}, "energy_without_thermal_terms_by_ωB97M-V_kJ_per_mol": -44.9, "centre": "Si5", "centre's_charge": 1.94, "centre's_neighbours": [{"atoms": "Si5–O4", "group": "O(As), which leaves", "length_ang": 1.74, "bond_order": 0.56, "charge": -0.94, "hydrogen_bonds_accepted": 1}, {"atoms": "Si5–F6", "group": "F", "length_ang": 1.674, "bond_order": 0.53, "charge": -0.63, "hydrogen_bonds_accepted": 0, "angle_from_the_leaving_atom": 95}, {"atoms": "Si5–F7", "group": "F", "length_ang": 1.68, "bond_order": 0.53, "charge": -0.64, "hydrogen_bonds_accepted": 0, "angle_from_the_leaving_atom": 171}, {"atoms": "Si5–F8", "group": "F", "length_ang": 1.674, "bond_order": 0.54, "charge": -0.64, "hydrogen_bonds_accepted": 0, "angle_from_the_leaving_atom": 93}, {"atoms": "Si5–O15", "group": "OH₂", "length_ang": 1.872, "bond_order": 0.41, "charge": -0.7, "hydrogen_bonds_accepted": 0, "angle_from_the_leaving_atom": 86}, {"atoms": "Si5–O17", "group": "OH₂", "length_ang": 1.897, "bond_order": 0.41, "charge": -0.72, "hydrogen_bonds_accepted": 0, "angle_from_the_leaving_atom": 89}]}], "ways_into_side_wells": [{"from": "the reactants' complex", "to": "an adduct", "point": "saddle 5", "what": "Between the two ends of its descents, Si5–O10 forms.", "unstable_mode_per_cm": "126i", "that_mode_mostly_changes": ["Si5–O10"], "free_energy_at_25_C_kJ_per_mol": {"ωB97M-V": 44.9, "PBE0-D3(BJ)": 40.6, "r²SCAN-D4": 34.7, "LC-ωPBE-D3(BJ)": 45.3, "ωB97M-V in C-PCM": 53.9}, "energy_without_thermal_terms_by_ωB97M-V_kJ_per_mol": -29.3, "centre": "Si5", "centre's_charge": 2.04, "centre's_neighbours": [{"atoms": "Si5–O4", "group": "O(As), which leaves", "length_ang": 1.607, "bond_order": 0.79, "charge": -0.96, "hydrogen_bonds_accepted": 1}, {"atoms": "Si5–F6", "group": "F", "length_ang": 1.631, "bond_order": 0.59, "charge": -0.6, "hydrogen_bonds_accepted": 0, "angle_from_the_leaving_atom": 102}, {"atoms": "Si5–F7", "group": "F", "length_ang": 1.601, "bond_order": 0.63, "charge": -0.57, "hydrogen_bonds_accepted": 0, "angle_from_the_leaving_atom": 122}, {"atoms": "Si5–F8", "group": "F", "length_ang": 1.598, "bond_order": 0.64, "charge": -0.57, "hydrogen_bonds_accepted": 0, "angle_from_the_leaving_atom": 116}, {"atoms": "Si5–O10", "group": "O(P)", "length_ang": 2.306, "bond_order": 0.22, "charge": -1.0, "hydrogen_bonds_accepted": 1, "angle_from_the_leaving_atom": 84}]}, {"from": "intermediate 1", "to": "intermediate 5", "point": "saddle 6", "what": "Between the two ends of its descents, Si5–O17 forms.", "unstable_mode_per_cm": "66i", "that_mode_mostly_changes": ["Si5–O17"], "free_energy_at_25_C_kJ_per_mol": {"ωB97M-V": 37.6, "PBE0-D3(BJ)": 40.0, "r²SCAN-D4": 34.2, "LC-ωPBE-D3(BJ)": 35.0, "ωB97M-V in C-PCM": 33.6}, "energy_without_thermal_terms_by_ωB97M-V_kJ_per_mol": -22.6, "centre": "Si5", "centre's_charge": 2.0, "centre's_neighbours": [{"atoms": "Si5–O4", "group": "O(As), which leaves", "length_ang": 1.644, "bond_order": 0.7, "charge": -0.97, "hydrogen_bonds_accepted": 0}, {"atoms": "Si5–F6", "group": "F", "length_ang": 1.665, "bond_order": 0.56, "charge": -0.62, "hydrogen_bonds_accepted": 0, "angle_from_the_leaving_atom": 100}, {"atoms": "Si5–F7", "group": "F", "length_ang": 1.639, "bond_order": 0.58, "charge": -0.61, "hydrogen_bonds_accepted": 0, "angle_from_the_leaving_atom": 110}, {"atoms": "Si5–F8", "group": "F", "length_ang": 1.638, "bond_order": 0.58, "charge": -0.61, "hydrogen_bonds_accepted": 0, "angle_from_the_leaving_atom": 108}, {"atoms": "Si5–O15", "group": "OH₂", "length_ang": 1.842, "bond_order": 0.44, "charge": -0.71, "hydrogen_bonds_accepted": 0, "angle_from_the_leaving_atom": 93}, {"atoms": "Si5–O17", "group": "OH₂", "length_ang": 2.934, "bond_order": 0.06, "charge": -0.78, "hydrogen_bonds_accepted": 0, "angle_from_the_leaving_atom": 176}]}, {"from": "intermediate 5", "to": "intermediate 4", "point": "saddle 7", "what": "Between the two ends of its descents, H28 moves from O16 to O4.", "unstable_mode_per_cm": "520i", "that_mode_mostly_changes": ["O4–H28", "O16–H28"], "free_energy_at_25_C_kJ_per_mol": {"ωB97M-V": 40.9, "PBE0-D3(BJ)": 36.2, "r²SCAN-D4": 25.4, "LC-ωPBE-D3(BJ)": 32.5, "ωB97M-V in C-PCM": 54.6}, "energy_without_thermal_terms_by_ωB97M-V_kJ_per_mol": -36.1, "centre": "Si5", "centre's_charge": 1.95, "centre's_neighbours": [{"atoms": "Si5–O4", "group": "O(As), which leaves", "length_ang": 1.777, "bond_order": 0.52, "charge": -0.86, "hydrogen_bonds_accepted": 1}, {"atoms": "Si5–F6", "group": "F", "length_ang": 1.668, "bond_order": 0.54, "charge": -0.63, "hydrogen_bonds_accepted": 0, "angle_from_the_leaving_atom": 94}, {"atoms": "Si5–F7", "group": "F", "length_ang": 1.675, "bond_order": 0.53, "charge": -0.64, "hydrogen_bonds_accepted": 0, "angle_from_the_leaving_atom": 171}, {"atoms": "Si5–F8", "group": "F", "length_ang": 1.672, "bond_order": 0.54, "charge": -0.63, "hydrogen_bonds_accepted": 0, "angle_from_the_leaving_atom": 91}, {"atoms": "Si5–O15", "group": "OH₂", "length_ang": 1.875, "bond_order": 0.41, "charge": -0.7, "hydrogen_bonds_accepted": 0, "angle_from_the_leaving_atom": 85}, {"atoms": "Si5–O17", "group": "OH₂", "length_ang": 1.858, "bond_order": 0.43, "charge": -0.72, "hydrogen_bonds_accepted": 0, "angle_from_the_leaving_atom": 90}], "other_changing_bonds": [{"atoms": "O4–H28", "length_ang": 1.253, "bond_order": 0.37}, {"atoms": "O16–H28", "length_ang": 1.17, "bond_order": 0.45}]}], "net_reaction": {"about": "That bond's reaction with the neutral reagent, between separate molecules in the continuum with no explicit water, each at 1 mol/L but for water, which is pure. Against eight measured equilibria, ωB97M-V's net reactions are 28 kJ/mol (109%) too favourable for the four in which HF replaces a borate's OH, and 6 (47%) off on average for the rest.", "smiles": "O + O[As](O)O[Si](F)(F)F >> O[As](O)O + O[Si](F)(F)F", "free_energy_at_25_C_kJ_per_mol": {"ωB97M-V": -2.4, "PBE0-D3(BJ)": -5.0, "r²SCAN-D4": -6.4, "LC-ωPBE-D3(BJ)": -3.2, "CCSD(T)": -4.2, "ωB97M-V in C-PCM": -5.2}, "energy_without_thermal_terms_by_ωB97M-V_kJ_per_mol": 19.3}, "other_saddles_or_held_points": {"about": "These are the structures' own B3LYP-D4 energies, with no thermal terms, above the reactants' complex. None is on the paths above.", "list": [{"between": ["the products' complex", "an adduct"], "is_a_saddle": true, "energy_kJ_per_mol": 21.8, "changing_bonds_ang": ["O–Si 2.68"]}, {"between": ["intermediate 5", "an adduct"], "is_a_saddle": true, "energy_kJ_per_mol": 22.9, "changing_bonds_ang": ["O–H 1.25", "O–H 1.17"]}]}, "starts_in_the_search": 9402, "series": ["SiF₃ bound to a glass's dopant through O, in which what changes is the group that leaves", "SiF₃–OAs(OH)₂ with each etchant"], "structures_ang": {"the separate cluster": ["O -0.667 -0.196 -1.754", "As 0.953 0.480 -1.353", "O 1.578 -1.188 -1.124", "O 0.561 0.790 0.455", "Si -0.602 0.320 1.424", "F -2.008 0.992 1.106", "F -0.264 0.712 2.927", "F -0.859 -1.249 1.426", "H -1.231 0.500 -2.134", "H 2.539 -1.161 -0.973"], "the reactants' complex": ["O -0.167 -2.681 1.383", "As -1.818 -2.792 0.559", "O -2.477 -1.326 1.273", "O -1.253 -1.997 -1.025", "Si -0.094 -1.754 -2.061", "F -0.501 -2.255 -3.515", "F 1.263 -2.503 -1.710", "F 0.274 -0.219 -2.247", "O -0.100 -1.444 3.912", "O 1.341 1.975 0.816", "P 0.509 0.779 1.323", "O 0.749 0.787 2.876", "O -0.945 0.814 0.962", "O 1.216 -0.514 0.747", "O 2.085 1.894 -3.321", "O -1.836 2.006 -1.331", "O 0.670 3.091 -1.301", "H 0.298 -3.535 1.324", "H -1.886 -0.520 1.170", "H -0.203 -1.981 3.094", "H 0.758 -1.369 0.998", "H -0.993 -1.374 4.283", "H 0.403 -0.048 3.345", "H -2.553 2.616 -1.101", "H 3.044 1.914 -3.177", "H 1.838 0.962 -3.207", "H -0.265 2.790 -1.434", "H -1.604 1.547 -0.488", "H 1.056 2.442 -0.102", "H 1.189 2.695 -2.045"], "saddle 1": ["O 2.197 0.886 1.723", "As 3.081 0.593 0.210", "O 2.519 -1.145 -0.104", "O 1.767 1.187 -0.912", "Si 1.239 2.540 -1.581", "F 0.407 2.422 -2.940", "F 0.804 3.783 -0.670", "F 2.592 3.199 -2.201", "O -3.672 -0.739 3.425", "O -0.411 0.245 1.400", "P -0.758 -1.215 1.396", "O -1.392 -1.743 2.721", "O 0.515 -2.124 1.270", "O -1.779 -1.590 0.275", "O -0.754 1.742 -0.789", "O 1.207 -1.644 -2.535", "O -1.282 -0.675 -2.033", "H 1.229 0.655 1.651", "H 3.279 -1.750 -0.033", "H -4.341 -0.848 2.729", "H -3.609 0.221 3.560", "H -1.574 -1.233 -0.684", "H -2.290 -1.336 2.979", "H 1.282 -1.731 0.745", "H -0.653 1.249 0.072", "H -1.458 2.397 -0.657", "H 1.708 -1.435 -1.716", "H 1.672 -1.168 -3.240", "H -1.147 0.267 -1.787", "H -0.379 -1.009 -2.273"], "intermediate 1": ["O -0.022 -2.840 1.396", "As -0.932 -2.526 -0.181", "O -2.054 -1.352 0.581", "O 0.229 -1.258 -0.777", "Si 1.681 -1.467 -1.516", "F 1.822 -1.224 -3.118", "F 1.494 -3.121 -1.752", "F 3.009 -1.722 -0.610", "O 0.475 2.032 -2.456", "O 1.931 1.029 1.154", "P 0.920 0.600 2.154", "O 1.132 1.491 3.446", "O -0.565 0.759 1.677", "O 1.028 -0.863 2.678", "O 2.046 0.327 -1.327", "O -1.244 2.201 -0.316", "O -3.099 0.499 -1.200", "H 0.561 -3.616 1.311", "H -1.567 -0.660 1.087", "H -0.180 2.170 -1.727", "H 0.629 -1.622 2.124", "H -0.037 1.670 -3.195", "H 0.535 1.301 4.192", "H -0.773 1.413 0.907", "H 2.025 0.626 -0.361", "H 1.435 0.968 -1.831", "H -2.018 1.664 -0.655", "H -1.596 3.077 -0.090", "H -4.025 0.688 -0.984", "H -2.839 -0.245 -0.609"], "saddle 2": ["O 1.933 -1.387 1.136", "As 1.173 -2.945 0.481", "O 0.116 -3.132 1.926", "O -0.174 -2.158 -0.440", "Si -0.098 -1.575 -2.004", "F -0.321 -2.585 -3.272", "F 1.576 -1.874 -2.099", "F -1.751 -1.248 -1.983", "O -2.132 -0.960 1.107", "O -1.403 1.920 -1.501", "P -1.201 2.327 -0.072", "O 0.219 2.150 0.464", "O -1.524 3.876 0.140", "O -2.223 1.620 0.900", "O 0.232 0.065 -2.273", "O 2.022 1.230 -1.172", "O 0.713 0.524 2.260", "H 2.642 -1.070 0.549", "H 0.477 -3.831 2.498", "H -1.888 -1.190 2.017", "H -2.162 0.603 0.950", "H -1.447 -1.398 0.547", "H 0.484 1.250 1.511", "H -2.357 4.174 -0.265", "H 1.229 0.611 -1.790", "H -0.507 0.727 -2.070", "H 2.424 1.909 -1.739", "H 1.419 1.705 -0.512", "H 1.204 -0.265 1.803", "H 1.323 0.927 2.902"], "intermediate 2": ["O 1.986 -0.239 0.331", "As 2.227 1.576 0.376", "O 2.847 1.672 -1.305", "O 0.511 2.034 -0.054", "Si -0.769 2.180 1.010", "F -1.765 2.736 -0.245", "F -0.978 3.603 1.796", "F 0.181 1.623 2.310", "O -1.138 -1.482 1.899", "O -0.995 -2.623 -0.367", "P -0.542 -1.866 -1.573", "O -1.407 -0.580 -1.752", "O 0.966 -1.491 -1.617", "O -0.638 -2.738 -2.895", "O -1.835 0.910 1.316", "O -0.187 1.477 -2.614", "O 1.341 -1.386 2.751", "H 1.801 -0.617 1.227", "H 2.271 1.221 -1.949", "H -1.087 -1.961 0.986", "H -1.519 -3.109 -3.078", "H -0.202 -1.463 2.277", "H -0.948 0.240 -2.180", "H 1.348 -0.971 -0.812", "H -1.413 -0.512 1.706", "H -2.592 0.873 0.711", "H 0.061 1.834 -1.724", "H -0.759 2.147 -3.020", "H 1.752 -2.245 2.943", "H 1.483 -0.844 3.545"], "saddle 3": ["O 2.269 1.788 0.182", "As 1.240 2.168 -1.227", "O 1.280 0.488 -1.947", "O -0.399 1.906 -0.392", "Si -1.443 3.116 0.388", "F -0.510 4.295 -0.261", "F -2.710 2.549 -0.470", "F -2.428 4.300 1.078", "O -1.437 -2.159 -1.818", "O -0.902 -0.370 0.202", "P -0.217 -0.914 1.470", "O 1.347 -0.614 1.365", "O -0.658 -0.041 2.699", "O -0.470 -2.370 1.696", "O 2.207 -1.807 -0.850", "O 0.263 -3.529 -0.528", "O -1.113 2.447 1.886", "H 1.948 1.005 0.685", "H 1.937 -1.009 -1.375", "H -2.352 -2.478 -1.796", "H 1.025 0.525 -2.885", "H -1.389 -1.430 -1.152", "H 1.793 -1.131 0.631", "H -0.822 0.920 2.449", "H 1.096 -2.988 -0.728", "H 3.133 -1.997 -1.069", "H -0.013 -3.223 0.406", "H -0.464 -3.099 -1.134", "H -0.644 0.756 -0.123", "H -1.566 2.897 2.617"], "intermediate 3": ["O 2.250 1.188 1.552", "As 2.874 0.757 -0.055", "O 2.529 -1.005 0.073", "O 1.259 1.153 -1.039", "Si 0.384 2.725 -1.243", "F -0.368 4.207 -1.436", "F 1.724 3.450 -0.665", "F 0.287 2.421 -2.838", "O -4.019 -0.977 2.884", "O -0.455 0.375 1.627", "P -0.773 -1.153 1.360", "O -1.542 -1.682 2.613", "O 0.587 -1.913 1.505", "O -1.481 -1.350 0.064", "O -0.809 2.144 -0.238", "O 2.346 -2.210 -2.280", "O -0.013 -0.831 -2.106", "H 1.351 0.824 1.722", "H 2.576 -1.486 -0.810", "H -4.508 -1.081 2.051", "H -4.104 -0.035 3.105", "H -0.632 -1.079 -1.366", "H -2.514 -1.392 2.697", "H 1.347 -1.553 0.930", "H -0.653 1.019 0.872", "H -1.556 2.743 -0.076", "H 1.425 -1.871 -2.367", "H 2.263 -3.174 -2.218", "H -0.569 -0.559 -2.852", "H 0.797 0.346 -1.465"], "saddle 4": ["O 1.235 -1.932 -1.233", "As -0.054 -3.129 -0.682", "O 0.107 -2.814 1.075", "O -1.471 -2.030 -0.999", "Si -2.217 -1.259 -3.157", "F -3.521 -2.016 -2.637", "F -1.056 -2.282 -3.556", "F -2.700 -0.847 -4.643", "O 1.089 0.613 -2.150", "O 0.268 -0.068 1.612", "P -0.545 1.059 0.858", "O -1.088 2.072 1.910", "O -1.656 0.413 0.100", "O 0.459 1.864 -0.027", "O 2.357 0.790 2.948", "O 0.693 2.944 3.532", "O -1.855 0.178 -2.545", "H 1.909 -2.414 -1.743", "H 0.160 -1.851 1.281", "H 0.758 1.378 -0.893", "H 1.135 -0.330 -1.845", "H 1.096 0.224 2.110", "H -0.394 2.467 2.560", "H -1.496 -1.246 -0.394", "H 2.646 0.223 3.682", "H 3.152 0.941 2.411", "H 1.075 3.790 3.250", "H 1.405 2.276 3.401", "H -1.750 0.330 -1.567", "H 0.260 0.658 -2.658"], "the products' complex": ["O -1.897 -0.434 -3.299", "As -0.424 0.425 -2.940", "O -1.138 1.424 -1.365", "O 0.388 -0.846 -1.926", "Si 2.434 1.683 -0.360", "F 2.001 2.173 -1.916", "F 3.600 2.827 -0.322", "F 2.909 1.215 1.231", "O 1.820 -0.352 3.143", "O -2.270 -0.059 0.497", "P -1.228 -0.767 1.303", "O -0.267 -1.647 0.449", "O -0.422 0.267 2.146", "O -1.808 -1.862 2.287", "O 0.883 2.060 0.159", "O -3.228 -1.738 -1.448", "O 2.758 0.149 -0.951", "H -2.356 -0.959 -2.566", "H -1.664 0.845 -0.722", "H 2.371 0.127 2.487", "H 2.047 -1.290 3.041", "H 1.315 -0.560 -1.705", "H -0.076 -1.319 -0.495", "H 0.456 -0.057 2.593", "H 0.624 1.726 1.037", "H -0.363 1.774 -0.801", "H -3.050 -1.151 -0.677", "H -4.177 -1.653 -1.628", "H -2.323 -1.517 3.038", "H 3.084 -0.481 -0.290"], "intermediate 4": ["O 0.374 1.763 -1.546", "As -0.710 0.634 -2.421", "O -2.160 1.266 -1.544", "O -0.439 -0.836 -1.229", "Si -1.484 -1.868 -0.147", "F -2.735 -1.848 -1.244", "F -2.304 -2.740 1.012", "F -0.792 -3.234 -0.805", "O 2.679 0.664 -0.719", "O 0.211 2.669 0.924", "P 0.278 1.513 2.000", "O 1.182 0.393 1.507", "O 0.967 2.329 3.186", "O -1.089 1.031 2.412", "O -0.069 -1.743 1.044", "O 1.906 -1.708 -1.748", "O -2.192 -0.325 0.561", "H 0.186 2.337 -0.023", "H -2.952 1.181 -2.105", "H 2.389 -0.895 -1.457", "H 3.529 1.113 -0.603", "H 1.300 1.404 -1.451", "H 2.259 0.604 0.179", "H 0.946 1.873 4.045", "H 0.466 -0.865 1.219", "H -0.192 -2.208 1.888", "H 2.067 -1.784 -2.701", "H 0.477 -1.252 -1.457", "H -2.343 0.372 -0.133", "H -1.754 0.160 1.357"], "intermediate 5": ["O 0.251 1.636 -1.798", "As -1.070 0.487 -2.349", "O -2.399 1.251 -1.316", "O -0.568 -0.716 -1.142", "Si -1.486 -1.872 -0.221", "F -2.801 -1.865 -1.258", "F -2.235 -2.889 0.886", "F -0.746 -3.171 -0.975", "O 3.065 0.237 -0.212", "O 0.371 2.594 0.632", "P 0.362 1.560 1.819", "O 1.236 0.356 1.463", "O 1.082 2.461 2.923", "O -1.012 1.155 2.266", "O -0.086 -1.789 1.019", "O 1.979 -1.433 -1.710", "O -2.328 -0.436 0.688", "H 0.305 2.202 -0.296", "H -3.195 1.382 -1.859", "H 2.672 -0.479 -0.888", "H 3.865 -0.135 0.199", "H 0.385 2.331 -2.466", "H 2.329 0.348 0.538", "H 1.039 2.094 3.822", "H 0.453 -0.936 1.185", "H -0.250 -2.227 1.869", "H 2.120 -1.259 -2.654", "H 1.019 -1.235 -1.542", "H -2.566 0.258 0.010", "H -1.792 0.090 1.368"], "saddle 5": ["O 2.948 1.041 2.082", "As 2.819 0.819 0.301", "O 2.219 -0.868 0.544", "O 1.146 1.593 0.095", "Si 0.022 2.353 0.956", "F 0.698 3.816 1.203", "F -0.249 2.021 2.499", "F -1.258 2.846 0.136", "O -2.085 0.175 -1.778", "O -1.159 0.385 0.734", "P -1.166 -0.841 1.624", "O -2.089 -0.618 2.909", "O 0.263 -1.057 2.267", "O -1.683 -2.098 0.973", "O -1.338 -2.285 -1.492", "O 1.174 -1.699 -1.837", "O 0.523 0.794 -2.600", "H 3.529 1.797 2.275", "H 1.907 -1.245 -0.323", "H -1.870 0.351 -0.823", "H -2.998 0.466 -1.924", "H 0.770 1.213 -1.751", "H -1.893 0.197 3.403", "H 1.027 -1.000 1.610", "H -1.472 -2.278 -0.446", "H -1.731 -1.389 -1.765", "H -0.340 -2.180 -1.650", "H 1.715 -2.196 -2.470", "H 1.022 -0.794 -2.234", "H -0.448 0.683 -2.519"], "saddle 6": ["O 0.332 1.928 -2.644", "As -1.216 1.031 -2.603", "O -2.015 1.881 -1.152", "O -0.588 -0.274 -1.553", "Si -1.207 -1.641 -0.883", "F -2.318 -2.067 -2.048", "F -2.425 -1.265 0.148", "F -0.240 -2.889 -1.321", "O 2.244 1.191 -0.747", "O -0.684 2.839 0.785", "P -0.020 1.933 1.868", "O 1.524 1.943 1.611", "O -0.180 2.695 3.245", "O -0.627 0.582 2.004", "O -0.130 -1.529 0.607", "O 2.439 -1.467 -0.065", "O -2.128 -4.095 0.435", "H -1.209 2.407 0.013", "H -2.675 2.525 -1.461", "H 2.371 0.218 -0.621", "H 3.111 1.539 -1.010", "H 0.956 1.657 -1.924", "H 1.824 1.677 0.672", "H 0.192 3.594 3.276", "H -0.301 -0.705 1.175", "H 0.850 -1.563 0.408", "H 3.077 -1.585 0.657", "H 2.680 -2.131 -0.732", "H -2.326 -3.817 1.342", "H -1.311 -4.610 0.519"], "saddle 7": ["O 0.345 1.715 -1.571", "As -0.743 0.526 -2.398", "O -2.190 1.215 -1.532", "O -0.432 -0.867 -1.225", "Si -1.448 -1.888 -0.183", "F -2.724 -1.896 -1.258", "F -2.253 -2.776 0.987", "F -0.752 -3.266 -0.825", "O 2.714 0.608 -0.694", "O 0.225 2.634 0.891", "P 0.311 1.493 1.990", "O 1.242 0.391 1.525", "O 1.040 2.223 3.208", "O -1.063 1.027 2.394", "O -0.036 -1.767 1.043", "O 1.831 -1.640 -1.594", "O -2.202 -0.364 0.567", "H 0.171 2.289 -0.052", "H -2.978 1.144 -2.099", "H 2.347 -0.816 -1.310", "H 3.629 0.906 -0.581", "H 1.273 1.381 -1.506", "H 2.291 0.590 0.207", "H 0.495 2.879 3.675", "H 0.498 -0.903 1.213", "H -0.191 -2.204 1.897", "H 1.994 -1.774 -2.544", "H 0.717 -1.318 -1.439", "H -2.361 0.330 -0.129", "H -1.749 0.126 1.343"]}, "run_times": ["search by a learned potential (OrbMol-v2) plus a model of solvation (30 atoms): 898 s on 32 vCPUs (AMD EPYC).", "convergence of saddles, with the descents to their ends, by B3LYP-D4 in C-PCM water, in PySCF, 9 runs (30 atoms): 635 to 1,545 s each on 16 vCPUs (AMD EPYC, Intel Xeon).", "relaxation of the lowest candidates by B3LYP-D4 in C-PCM water, in PySCF, 10 runs (30 atoms): 446 to 1,113 s each on 16 vCPUs (AMD EPYC, Intel Xeon).", "vibrations by B3LYP-D4 in C-PCM water, in PySCF, 15 runs (30 atoms): 943 to 1,820 s each on 32 vCPUs (AMD EPYC, Intel Xeon).", "def2-TZVPD single points in PySCF, in four functionals in SMD water, and in ωB97M-V also in C-PCM and a vacuum, 16 runs (30 atoms): 1,148 to 1,893 s each on 8 vCPUs (AMD EPYC, Intel Xeon).", "search by a learned potential (OrbMol-v2) plus a model of solvation, 4 runs (3 to 10 atoms): 10 to 242 s each on 4 vCPUs (AMD EPYC).", "relaxation of the lowest candidates by B3LYP-D4 in C-PCM water, in PySCF, 4 runs (3 to 10 atoms): 16 to 187 s each on 4 vCPUs (AMD EPYC).", "vibrations by B3LYP-D4 in C-PCM water, in PySCF, 4 runs (3 to 10 atoms): 7 to 276 s each on 4 vCPUs (AMD EPYC, Intel Xeon).", "search by a learned potential (OrbMol-v2) plus a model of solvation, 2 runs (20 atoms): 369 to 636 s each on 16 vCPUs (AMD EPYC, Intel Xeon).", "relaxation of the lowest candidates by B3LYP-D4 in C-PCM water, in PySCF, 2 runs (20 atoms): 146 to 182 s each on 8 vCPUs (AMD EPYC).", "vibrations by B3LYP-D4 in C-PCM water, in PySCF, 2 runs (20 atoms): 343 to 352 s each on 16 vCPUs (AMD EPYC, Intel Xeon).", "def2-TZVPD single points in PySCF, in four functionals in SMD water, and in ωB97M-V also in C-PCM and a vacuum, 6 runs (3 to 20 atoms): 18 to 464 s each on 4 vCPUs (AMD EPYC, Intel Xeon)."]}